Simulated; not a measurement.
{"formula": "Ti2TaZn2", "space_group": "I4/mmm", "property": "magnetic ordering temperature, exchange couplings and magnons", "method": {"name": "r²SCAN linear response, with a classical Monte Carlo", "program": "The DFT code and UppASD 6.0.2"}, "notes": ["The spins are turned slightly, with all the electrons free to relax, and the energy is mapped on E = −Σ J e·e over pairs of unit vectors, so a positive J favours parallel spins.", "The model leaves out anisotropy, which can hold a collinear order against a small gain.", "The Curie–Weiss temperature is much rougher than an ordering temperature, and can have the wrong sign where couplings compete.", "A coupling's neighbours are the number of such pairs that an atom of its first site has, on average.", "The values leave out spin–orbit coupling.", "The remaining notes are on the crystal's structure and ground state.", "r²SCAN can give a metal moments that are too large, or that the real one lacks, and can choose the wrong order."], "caution": "Some of these results are doubtful; see the notes after them.", "structure": {"cell": {"a": 2.813, "c": 20.311}, "sites": [["Ti", "4e", 0, 0, 0.3886], ["Ta", "2a", 0, 0, 0], ["Zn", "4e", 0, 0, 0.2079]], "relaxed_in": "r²SCAN", "starting_structure": "a calculated one from the Alexandria database"}, "values": {"neel_temperature_K": null, "mean_field_temperature_K": null, "curie_weiss_temperature_K": 158, "model_keeps_the_order": false, "magnon_bandwidth_meV": null, "mean_spins_with_what_they_induce_μB": {"Ti": 0.59}, "chief_couplings": [{"pair": "Ti–Ti", "distance_Å": 2.81, "neighbours": 4, "spins": "parallel", "J_meV": 13.1}, {"pair": "Ti–Ti", "distance_Å": 3.98, "neighbours": 4, "spins": "parallel", "J_meV": -4.5}, {"pair": "Ti–Ti", "distance_Å": 4.52, "neighbours": 1, "spins": "opposed", "J_meV": 3.1}, {"pair": "Ti–Ti", "distance_Å": 5.63, "neighbours": 4, "spins": "parallel", "J_meV": 3.2}, {"pair": "Ti–Ti", "distance_Å": 6.29, "neighbours": 8, "spins": "parallel", "J_meV": -1.0}, {"pair": "Ti–Ti", "distance_Å": 8.2, "neighbours": 4, "spins": "parallel", "J_meV": -0.7}]}, "ground_state": {"method": "r²SCAN", "program": "dft", "energy_above_hull_meV_per_atom": 108, "magnetic_order": "antiferromagnetic", "kind_of_order_is_decided_in_this_method": false}, "notes_on_the_results": {"notes": ["In this calculation it is a metal.", "All of one atom's couplings add up to: Ti +39.3 meV. In such a sum each counts as positive where it favours this order. The model fades them out between 12 and 24 Å, and each sum is of the faded ones, though the chief couplings are given whole. In the model, parallel spins lie 0.83 meV per spin below this order, with the structure held.", "Cooled in UppASD, the model ends in a spiral or canted state, 1.3 meV per spin below this order. That gain is 6.3% of the cooled state's energy. In that state the Ti–Ti pairs at 2.81 Å that are parallel in this order have a mean cosine of +0.01, and the Ti–Ti pairs at 3.98 Å that are parallel in this order have a mean cosine of −0.99.", "In a classical Monte Carlo (UppASD) the cooled state orders at 71 K, against 161 K in mean field. Since that state isn't the collinear order that was calculated, neither of its temperatures is given as a value. Couplings from small turns may not hold so far from the calculated order, so they suggest only that turning some spins would lower it. In one direction its order has next to no stiffness, since its layers or chains are hardly coupled or since couplings cancel, and a lone layer or chain of such spins never quite orders. So the Monte Carlo's figure is only an estimate: the temperature at which the order spreads across the finite sample that was simulated, or across one of its layers. Whether and where the real crystal orders would depend on its anisotropy and on quantum fluctuations, which are left out.", "The response is on a k-mesh of 280 points, with a smearing of 0.1 eV.", "A metal's distant couplings converge slowly. In our test on 142 metals of up to 16 atoms, by the force theorem, a k-mesh 1.5 times as fine, with the couplings faded out by 36 Å, changed the mean-field temperature by a median 1%. It changed those stiffnesses and magnon speeds that we would give as values by a median 3%, and one in ten by over 14%, and it reversed the order's stability against small turns in 9 of the metals.", "The remaining notes are on the crystal's structure and ground state.", "The crystal's relaxation began in space group C2/c with 10 atoms in the primitive cell, and ended within 0.03 Å of the higher symmetry of space group I4/mmm.", "The magnetic order is undecided, since the lowest states are too close to rank with confidence."]}, "run_times": {"this_property": ["r²SCAN single point (20 atoms, 48 k-points, spin-polarised, light settings): 19 s on 16 vCPUs (Intel Xeon).", "r²SCAN single point with exchange couplings (20 atoms, 280 k-points, spin-polarised): 49 min on 60 vCPUs (Intel Xeon).", "UppASD, classical Heisenberg Monte Carlo temperature scan with the model's ground state (8 spins and 5,840 couplings per cell, supercells of some thousands of spins): 2.2 h on 4 vCPUs (AMD EPYC).", "Together these used 58 vCPU-hours."]}}